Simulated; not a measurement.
{"step": "CHC(CF3)O* → CC(CF3)O* + H*", "face": "Rh(100)", "about": "Part of a network of reactions for the thermal atomic layer deposition of Rh on itself. The slab was cut from the crystal at rev-vdW-DF2's lattice (a = 3.811 Å), and is 7.6 Å thick, with its lowest 60% of atoms held. In rev-vdW-DF2 its surface energy is 14% above that of the lowest face that was tried, (111). In rev-vdW-DF2's tests of this slab with Cl, CO and an adatom, a finer k-mesh than the energies' moved an energy of adsorption by up to 0.01 eV (0.6%), a wider cell (where the site was the same) by 0.007 eV (0.4%), and more held layers by 0.02 eV (1.1%), where the percentages are of those energies' mean size.", "method": "Plane-wave PAW DFT in our DFT code. rev-vdW-DF2 made the structures and vibrations, from starts that learned potentials proposed, and r²SCAN+rVV10, optB88-vdW and RPBE are single points on those structures. optB88-vdW is close kin to rev-vdW-DF2, so their agreement shows little, and RPBE has no dispersion, so it binds large fragments too weakly. A star marks what is adsorbed. Each fragment is alone in its cell on a clean face, where a film that grows is crowded and rough. Energies are electronic, with no zero-point energy unless they say so. The slab is Rh80, with its lowest 48 atoms held, in a cell of 1.16 nm² by 25 Å, with a dipole correction. Its k-mesh is 2×2 shifted for structures and 3×3 for energies, which are extrapolated from a Gaussian smearing of 0.2 eV. Each energy had a search for lower electronic states. rev-vdW-DF2's also tested for a magnet, and the other methods have spin only where it found one. Wavenumbers are with the slab held still, so by the reduced mass the stretch of a bond to one of its atoms is too low, by up to about half where that atom is much the lighter. Reactants and products are each at their lowest found, and apart, from runs that aren't among those timed here. Atoms count as bonded within 1.22 times the sum of their covalent radii plus 0.1 Å, and hollows of different stacking aren't told apart.", "search": "The learned potential PET-MAD began 18 scans and 40 guesses with the bonds half made, and refined the lowest, which it also tried at 24 other places. Another learned potential climbed from 32 copies of the lowest tops. DFT tried 1 of the lowest paths, and a lower one may exist. Moves between sites and conformers are taken to be faster than the step. One calculator jumped between all these structures, which is the likely cause of any warning on its trajectory's energy.", "known_errors": ["Against 15 barriers of small molecules on Ru, Rh, Ir and NiAl, derived from measurements (three are those of functionals that match molecular beams, one of them RPBE), the mean absolute error was 0.41 eV (46% of the mean size) in rev-vdW-DF2, 0.50 (55%) in r²SCAN+rVV10, 0.35 (39%) in optB88-vdW and 0.16 (18%) in RPBE. On average rev-vdW-DF2 put the 7 from the gas 0.56 eV (77%) too low, the 5 splittings on the surface 0.29 eV (31%) too low and the 3 recombinations 0.28 eV (22%) too high. In rev-vdW-DF2, 29 differences between them of over 0.2 eV (0.87 on average) were 58% off, and 86% had the right sign. So rev-vdW-DF2 missed our pass mark (0.2 eV and 25%, with differences under 50% off and 85% right in sign). RPBE met it. Trends between faces are barely tested. No measured case had a halogen, a precursor or a large ligand, or was on Mo or a silicide.", "A random 162 steps were searched again on PET-MAD alone, about three times as hard and from another seed. In rev-vdW-DF2 its top was over 0.1 eV lower (about 14% of a typical barrier) in 24, and that much higher in 11. Only 10 of the lower ones were converged saddles that lead to the products, and those were at most 0.5 eV lower.", "As a test of the program alone, VASP made r²SCAN+rVV10 single points on the same structures for 1099 steps of smaller fragments without spin. Its barriers differed from our DFT code's by a mean 0.004 eV (0.6% of their mean size), and by at most 0.03."], "outcome": "The top is a saddle that was converged on DFT's forces, with a negative curvature along its mode. DFT relaxations from its two sides gave the structures before and after it. Those could stop at 0.05 eV/Å, so either may be a shelf and no true minimum.", "top_above_the_reactants_eV": {"rev-vdW-DF2": 0.87, "r²SCAN+rVV10": 0.91, "optB88-vdW": 0.95, "RPBE": 0.81, "range": "0.14 eV, 16% of their mean size (0.08 eV without RPBE)"}, "reaction_energy_eV": {"rev-vdW-DF2": 0.24, "r²SCAN+rVV10": 0.24, "optB88-vdW": 0.33, "RPBE": 0.16, "range": "0.17 eV, 70% of their mean size (0.09 eV without RPBE)", "signs": "agree"}, "rates": {"about": "By transition-state theory, at kT/h over the highest in free energy of the top and the two sides, with no tunnelling, diffusion or count of equivalent paths. Where two fragments meet, a constant is per site, and is to be multiplied by both coverages. The adsorbate's atoms vibrate harmonically on a rigid slab, with imaginary modes and those under 50 cm⁻¹ raised to that, which understates the entropy of what is loosely bound.", "°C": [200, 300, 400], "forward": {"rev-vdW-DF2_zero_point_change_to_the_top_eV": -0.16, "rev-vdW-DF2_prefactor_over_the_top_at_300_°C_per_s": "1.6e+13", "log10_rate_constant_per_s": {"rev-vdW-DF2": [5.6, 7.0, 8.0], "r²SCAN+rVV10": [5.1, 6.6, 7.7], "optB88-vdW": [4.7, 6.2, 7.4], "RPBE": [6.2, 7.5, 8.4], "range": [1.5, 1.3, 1.0], "range_without_RPBE": [0.9, 0.8, 0.6]}}, "backward": {"rev-vdW-DF2_zero_point_change_to_the_top_eV": 0.0, "rev-vdW-DF2_prefactor_over_the_top_at_300_°C_per_s": "4.2e+12", "log10_rate_constant_per_s": {"rev-vdW-DF2": [5.9, 7.1, 8.0], "r²SCAN+rVV10": [5.5, 6.8, 7.7], "optB88-vdW": [6.0, 7.2, 8.0], "RPBE": [5.7, 6.9, 7.8], "range": [0.5, 0.4, 0.3], "range_without_RPBE": [0.5, 0.4, 0.3]}}}, "in_rev-vdW-DF2": {"apart": {"CHC(CF3)O*": "C to 2 Rh; C to 1 Rh; O to 2 Rh", "CC(CF3)O*": "C to 4 Rh; C to 1 Rh; O to 1 Rh", "H*": "H to 2 Rh"}, "along_the_path": {"before": {"eV_against_the_top_on_the_structures_mesh": -0.84, "parting_C1–H2_Å": 1.1, "bonded": "C to 2 Rh; C to 1 Rh; O to 2 Rh"}, "top": {"eV_against_the_top_on_the_structures_mesh": 0.0, "parting_C1–H2_Å": 1.56, "bonded": "C to 3 Rh; H to 1 Rh; C to 1 Rh; O to 1 Rh"}, "after": {"eV_against_the_top_on_the_structures_mesh": -0.6, "parting_C1–H2_Å": 2.92, "bonded": "C to 4 Rh; H to 2 Rh; C to 1 Rh; O to 1 Rh"}}, "at_the_top": {"bonds_to_the_slab_Å": {"C1–Rh(s)": [1.97, 2.04, 2.19], "H2–Rh(s)": [1.62], "C3–Rh(s)": [2.24], "O4–Rh(s)": [2.05]}, "own_bonds_Å": {"C1–C3": 1.45, "C3–O4": 1.32, "C3–C5": 1.53, "C5–F6": 1.35, "C5–F7": 1.35, "C5–F8": 1.35}, "bader_charge_e": -0.72, "bader_charges_e": {"C1": -0.33, "H2": 0.03, "C3": 0.65, "O4": -0.97, "C5": 1.77, "F6": -0.61, "F7": -0.64, "F8": -0.62}, "work_function_eV": {"clean": 5.37, "with_it": 5.72}, "d_band_centre_of_the_bonded_atoms_when_clean_eV": -1.69, "largest_move_of_a_slab_atom_Å": 0.23, "wavenumbers_cm-1": "764i 33 49 66 131 164 201 253 322 392 418 457 489 507 596 614 685 803 1074 1104 1108 1222 1271 1883", "structure_Å": "C1 0.00 0.00 1.13; H2 1.01 1.02 1.74; C3 -1.15 -0.02 2.01; O4 -1.87 -1.12 2.05; C5 -1.33 0.89 3.23; F6 -0.82 0.28 4.33; F7 -0.71 2.08 3.10; F8 -2.64 1.12 3.46; Rh(s) -1.62 1.05 0.10; Rh(s) 1.18 1.23 0.14; Rh(s) 0.95 -1.50 0.12; Rh(s) -1.75 -1.73 0.10"}}, "run_times": ["a search for a fragment's poses with the learned potential PET-MAD (88 atoms): 777 s on 16 vCPUs (Intel Xeon).", "a search for a step's saddles with the learned potential PET-MAD (88 atoms): 769 s on 16 vCPUs (AMD EPYC).", "rev-vdW-DF2 search for a saddle and its ends in our DFT code, with the learned potential PET-MAD choosing the steps (88 atoms): 2,421 s on 16 vCPUs (Intel Xeon).", "rev-vdW-DF2 relaxation of a slab in our DFT code (80 atoms): 67 s on 16 vCPUs (Intel Xeon).", "rev-vdW-DF2 single point on a slab in our DFT code, with a search for lower electronic states, 3 runs (80 to 88 atoms): 36 to 1,511 s each on 16 vCPUs (AMD EPYC, Intel Xeon).", "r²SCAN+rVV10 single point on a slab in our DFT code, with a search for lower electronic states, 2 runs (80 to 88 atoms): 157 to 837 s each on 16 vCPUs (AMD EPYC).", "optB88-vdW single point on a slab in our DFT code, with a search for lower electronic states, 2 runs (80 to 88 atoms): 76 to 129 s each on 16 vCPUs (AMD EPYC, Intel Xeon).", "RPBE single point on a slab in our DFT code, with a search for lower electronic states, 2 runs (80 to 88 atoms): 82 to 153 s each on 16 vCPUs (AMD EPYC, Intel Xeon).", "searches for saddles and their ends with a learned potential, and not DFT (88 atoms): 37 s on one shared H100.", "rev-vdW-DF2 force constants of an adsorbate by finite differences in our DFT code, 2 runs (88 atoms): 793 to 1,001 s each on 16 vCPUs (Intel Xeon)."]}